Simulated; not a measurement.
{"defect": "interstitial C", "place": "1.3 Å into the amorphous SiO₂ from interface 1, the Si face, (0001), of 4H-SiC under SiO₂", "stack": "SiO₂ on the polar faces of 4H-SiC (model 3)", "series": ["interstitial C in a stack of SiO₂ on the polar faces of 4H-SiC (model 3), by its depth at interface 1, the Si face, (0001), of 4H-SiC under SiO₂"], "model": "The clean cell has 280 atoms and is 11.1 × 11.1 Å in the plane. It repeats 15 Å of 4H-SiC and 12 Å of amorphous SiO₂, with no vacuum. In the plane the 4H-SiC has r²SCAN's lattice constant (a = 3.078 Å). The film is one small, fully bonded network of about 2.2 g/cm³, which stands in for the glass. Interface 1 has 11 Si–O bonds to the film, with one C adatom on a hollow between three Si (the H3 site). Interface 2 has six C–Si and three C–O bonds to the film. The cell is one of 48 networks that were annealed by switching bonds under a model of springs, with eight H atoms on chosen sorts of site. The learned potential PET-MAD relaxed the lowest, and r²SCAN chose among eight for a low energy, a clean gap, a small field in the channel and a usual density. The cell was aged until 47 anneals and pushes with PET-MAD proposed nothing that r²SCAN put 0.01 eV lower. r²SCAN then relaxed its atoms and its period. A real interface has many local structures, and this is only one.", "method": "Plane-wave PAW DFT in our DFT code, with waves that fade out about a cutoff of 510 eV and end at 561, the one k-point (¼, ¼, ¼) and 0.01 eV of Gaussian smearing. The meta-GGA r²SCAN and the screened hybrid HSE06 each relaxed all the atoms, at a fixed lattice. The learned potential PET-MAD, which knows no charge, relaxed 80 starts near this site and proposed 18 forms. Rough neutral single points, and then the relaxed states' orbitals, suggested which charges could be stable with the Fermi level between about -1.6 and 4.7 eV on HSE06's scale below. No charge past ±4 was tried, nor past ±2 in a cell that differs from the clean one only by an O atom or an added H. r²SCAN relaxed the likeliest forms, and some that were built by rule, with the charge +2, +1, 0, −1 or −2. In each charge that it held, it also relaxed any new form among the lowest two that another learned potential found from those forms and 32 or more distortions. That search had two rounds, whose starts and forms are counted together, repeats included. The second had more and other distortions, and handed up to twice as many forms to r²SCAN. HSE06 relaxed the lowest of them and further starts, with the charge +2, +1, 0, −1 or −2. Each charge's lowest state was then solved again, in every functional, with a free spin and a search for lower electronic states. A charge counts only if it stays at the defect. Its periodic images are removed by this study's own solution of Komsa and Pasquarello's model, with a Gaussian charge and a fitted dipole between layers of calculated permittivity, lined up at the far atoms. As a check, HSE06 relaxed each state again in a cell of twice the area, without that search. A layer's band edges are calculated apart, in the same functional on a k-mesh, and lined up by the potential at its inner atoms. They are the bulk material's, and lack a thin layer's confinement, though a monolayer's are those of the lone sheet. A crystal's have r²SCAN's shift from spin–orbit coupling, which nothing else has, and a glass's lie in the tails of its bands. No energy has vibrations or temperature.", "known_errors": "Against 10 measured levels of dangling bonds at Si and SiC under SiO₂, HSE06 was 0.58 eV off on average (28% of the gap). That failed our check, as it did no better between like cases than predicting no change. On Si its +1/0 levels were on average 0.31 eV too low (28%), and its 0/−1 levels 0.13 eV too high (12%). On SiC those of a C adatom over a second-layer C, which may not be the measured centre, were 2.01 eV too high (62%). On the hollow site, which was tried afterwards, its +1/0 level was 0.43 eV too low (13%), and its 0/−1 level 0.92 eV too high (28%). Against 46 measured levels of main-group defects in bulk crystals, placed in the middle of such stacks' channels, HSE06 gave a value for 43, and was 0.13 eV off on average (7% of the gap). That missed our marks, but beat predicting no change between like cases. Against 24 measured levels of transition metals placed likewise, HSE06 was 0.18 eV off on average (13% of the gap). That passed our check. Against 9 measured levels in insulators, which are less surely assigned, HSE06 gave a value for 7, and was 0.54 eV off on average (8% of the insulator's calculated gap), mostly too low. That missed our marks, but beat predicting no change between like cases. Against 36 measured valence offsets at insulators, HSE06 was 0.73 eV off on average (36% of their size), mostly too low. That missed our marks, but beat predicting no change between like cases. HSE06's isotropic hyperfine couplings were a median of 22% from 9 measured ones. That missed our marks, but beat predicting no change between like cases. This stack's HSE06 barrier for holes from 4H-SiC into amorphous SiO₂, at its (0001) face, is 0.30 eV (11%) under the median of 4 laboratories' measurements, which span 1.1 eV. This stack's HSE06 barrier for electrons from the valence edge of 4H-SiC into amorphous SiO₂, at its (0001) face, is 1.05 eV (18%) under one laboratory's measurement. A 4×4 k-mesh moved r²SCAN's formation energies of seven defects by up to 0.03 eV (about 1%) in a stack on Si that is 12 Å wide, and a Si vacancy's by 0.18 eV (about 5%) in one of 11 Å. The search for forms had one round unless the method says two, and it can miss a lower one, above all in a glass. After one round, a harder search put some charge over 0.1 eV lower in r²SCAN in 18 of 70 random defects, by 0.55 eV on average (19% of those formation energies) and up to 1.3. After two, a third round did so in 8 of 50 others, by 0.47 eV on average (23% of those formation energies) and up to 1.0. A state with fewer than two unpaired electrons had our DFT code's light search for lower electronic states, and its standard one lowered none of 180 such states. In 139 defects, VASP's r²SCAN levels on the same structures differed by 0.02 eV on average (0.8% of the first layer's HSE06 gap).", "notes": ["In HSE06 these atoms have left their sites in the clean stack, by up to 1.9 Å: in charge +2, +1, 0, −1 and −2, O233. The energies and levels of such a charge include that rearrangement.", "The defect may have further levels in its own layer's wider gap, since a charge whose orbital lies in the bands of 4H-SiC can't be kept on it here.", "At a level outside the gap of 4H-SiC, one of the two charges would in time give its carrier to those bands. It stays at the defect here, since this thin cell's gap is wider or its own atoms hold it."], "conventions": "Edges, levels and orbitals count from each functional's own valence edge of 4H-SiC, where that layer comes nearest to the defect. A formation energy has the Fermi level there, and exchanges atoms with graphite. A solid element has its r²SCAN structure, a dense k-mesh, and no spin unless it's Cr, Mn, Fe, Co or Ni. Atoms keep their numbers in the clean stack. The near atoms' places count from the defect's centre, with z across the layers. Each is at its periodic image nearest that, so a bond may cross the cell's edge. An IAO charge is an atom's charge in our DFT code's intrinsic atomic orbitals. A distortion includes any shift of whole layers against each other, which so small a cell can exaggerate.", "band_edges_eV": {"HSE06": {"4H-SiC": {"valence": 0.0, "conduction": 3.13}, "amorphous SiO₂": {"valence": -2.56, "conduction": 4.91}}, "HISS": {"4H-SiC": {"valence": 0.0, "conduction": 3.67}, "amorphous SiO₂": {"valence": -2.93, "conduction": 5.62}}, "TASK": {"4H-SiC": {"valence": 0.0, "conduction": 2.96}, "amorphous SiO₂": {"valence": -2.36, "conduction": 6.14}}, "r²SCAN": {"4H-SiC": {"valence": 0.0, "conduction": 2.6}, "amorphous SiO₂": {"valence": -2.12, "conduction": 4.24}}, "G₀W₀ from HSE06, in the bulk crystal, on HSE06's scale, with no like correction to the defect's levels": {"known_error": "G₀W₀'s edges aren't shown to be better than the hybrids'. It has no vertex terms or vibrations, its gap of Si is 1.41 eV, or 26% over the 1.12 measured at room temperature, and a start from r²SCAN made seven crystals' gaps 6 to 15% narrower.", "4H-SiC": {"valence": -0.68, "conduction": 3.01}}}, "lowest held charges as the Fermi level rises through the gap of 4H-SiC": {"HSE06": ["+1", "0", "−1"], "HISS": ["+2", "+1", "0", "−1"], "TASK": ["+1", "0"], "r²SCAN": ["+1", "0", "−1"]}, "charge_transition_levels": [{"charges": "+2/+1", "eV": {"HSE06": -0.12, "HISS": 0.19, "TASK": -0.46, "r²SCAN": -0.63}, "against 4H-SiC": {"under the valence edge": ["HSE06", "TASK", "r²SCAN"], "in the gap": ["HISS"]}, "in_HSE06": {"both_charges_can_be_the_lowest": true, "mass_weighted_distortion_angstrom_root_u": 5.6, "note": "The two charges differ in their bonds, so the distortion and any relaxation energy include that rebonding, which may have a barrier.", "from the edges of 4H-SiC, eV": {"over_valence": -0.12, "under_conduction": 3.26}, "from the edges of amorphous SiO₂, eV": {"over_valence": 2.44, "under_conduction": 5.03}, "at the fixed atoms of charge +2": {"vertical_level_eV": 1.59, "relaxation_energy_eV": 1.71}, "eV in a cell of twice the area": -0.24}}, {"charges": "+1/0", "eV": {"HSE06": 0.36, "HISS": 0.58, "TASK": 0.14, "r²SCAN": 0.06}, "against 4H-SiC": {"in the gap": ["HSE06", "HISS", "TASK", "r²SCAN"]}, "in_HSE06": {"both_charges_can_be_the_lowest": true, "mass_weighted_distortion_angstrom_root_u": 1.4, "from the edges of 4H-SiC, eV": {"over_valence": 0.36, "under_conduction": 2.78}, "from the edges of amorphous SiO₂, eV": {"over_valence": 2.92, "under_conduction": 4.55}, "at the fixed atoms of charge +1": {"vertical_level_eV": 1.13, "relaxation_energy_eV": 0.77}, "at the fixed atoms of charge 0": {"vertical_level_eV": -0.13}, "eV in a cell of twice the area": 0.35}}, {"charges": "0/−1", "eV": {"HSE06": 2.98, "HISS": 3.23, "TASK": 3.01, "r²SCAN": 2.45}, "against 4H-SiC": {"in the gap": ["HSE06", "HISS", "r²SCAN"], "over the conduction edge": ["TASK"]}, "in_HSE06": {"both_charges_can_be_the_lowest": true, "mass_weighted_distortion_angstrom_root_u": 9.0, "note": "The two charges differ in their bonds, so the distortion and any relaxation energy include that rebonding, which may have a barrier.", "from the edges of 4H-SiC, eV": {"over_valence": 2.98, "under_conduction": 0.16}, "from the edges of amorphous SiO₂, eV": {"over_valence": 5.54, "under_conduction": 1.93}, "at the fixed atoms of charge −1": {"vertical_level_eV": 0.72, "relaxation_energy_eV": 2.26}, "eV in a cell of twice the area": 3.03}}, {"charges": "−1/−2", "eV": {"HSE06": 3.41, "HISS": 3.94, "TASK": 3.08, "r²SCAN": 2.94}, "against 4H-SiC": {"over the conduction edge": ["HSE06", "HISS", "TASK", "r²SCAN"]}, "in_HSE06": {"both_charges_can_be_the_lowest": true, "mass_weighted_distortion_angstrom_root_u": 1.7, "from the edges of 4H-SiC, eV": {"over_valence": 3.41, "under_conduction": -0.27}, "from the edges of amorphous SiO₂, eV": {"over_valence": 5.97, "under_conduction": 1.5}, "at the fixed atoms of charge −2": {"vertical_level_eV": 2.65, "relaxation_energy_eV": 0.76}, "eV in a cell of twice the area": 3.44}}], "U = E(q+1) + E(q−1) − 2E(q), in eV, by q": {"+1": {"HSE06": 0.48, "HISS": 0.4, "TASK": 0.59, "r²SCAN": 0.69}, "0": {"HSE06": 2.62, "HISS": 2.65, "TASK": 2.88, "r²SCAN": 2.39}, "−1": {"HSE06": 0.43, "HISS": 0.71, "TASK": 0.07, "r²SCAN": 0.49}}, "charge_states": [{"charge": "+2", "formation_energy_eV": {"HSE06": 3.33, "HISS": 2.99, "r²SCAN": 4.16}, "in_HSE06": {"net_spin_moment_mu_B": 0, "atoms": [{"atom": "C281", "bonds_angstrom": {"O233": 1.11, "Si198": 2.028}, "bond_angles_degrees": [173.7], "iao_charge": 0.32}, {"atom": "Si172", "bonds_angstrom": {"C151": 1.811, "C156": 1.816, "C165": 1.816}, "bond_angles_degrees": [117.0, 117.4, 121.9], "iao_charge": 1.13, "iao_charge_in_the_clean_stack": 1.27}, {"atom": "O233", "bonds_angstrom": {"C281": 1.11}, "iao_charge": -0.05, "iao_charge_in_the_clean_stack": -0.89}, {"atom": "Si198", "bonds_angstrom": {"O223": 1.561, "O243": 1.561, "O265": 1.585, "C281": 2.028}, "bond_angles_degrees": [96.1, 98.1, 106.8, 115.5, 116.5, 118.5], "iao_charge": 1.76, "iao_charge_in_the_clean_stack": 1.81}], "new_bonds_angstrom": {"Si198–C281": 2.03, "O233–C281": 1.11}, "broken_bonds_angstrom": {"Si172–O233": 3.6, "Si198–O233": 3.13}, "largest_move_of_a_host_atom_angstrom": {"within 5 Å": 1.88, "beyond": 0.2}, "localised_orbitals": [{"eV": 1.11, "spin": "both", "filling": 0.0, "share_on_the_near_atoms": 0.81, "largest_shares": {"C281": 0.33, "Si172": 0.18, "O233": 0.17}}, {"eV": 1.83, "spin": "both", "filling": 0.0, "share_on_the_near_atoms": 0.85, "largest_shares": {"C281": 0.43, "O233": 0.2, "Si172": 0.09}}, {"eV": 1.99, "spin": "both", "filling": 0.0, "share_on_the_near_atoms": 0.78, "largest_shares": {"C281": 0.38, "O233": 0.17, "Si172": 0.12}}], "included_correction_for_periodic_images_eV": 0.45, "near_atoms_angstrom": {"C281": [-0.21, 0.43, 0.96], "O233": [-1.11, -0.21, 1.04], "Si198": [1.49, 1.55, 1.03], "Si172": [-0.07, -0.3, -2.4], "O223": [2.04, 1.61, -0.43], "O261": [-0.79, 2.65, -0.42], "C151": [0.35, 1.44, -2.66], "O264": [0.97, -2.93, -0.34], "O243": [2.23, 0.67, 2.08], "C165": [-1.81, -0.77, -2.57], "C156": [1.28, -1.51, -2.6], "H183": [-2.22, -2.51, -0.52], "O265": [0.84, 2.9, 1.57], "O259": [1.05, -2.25, 2.35], "Si167": [2.11, 1.88, -2.07], "O221": [-3.46, 0.45, -0.35], "Si166": [-0.97, 2.67, -2.07]}}, "change of HSE06's formation energy in a cell of twice the area, eV": 0.13, "higher_forms_without_the_electronic_search": {"r²SCAN": [{"eV_higher": 0.34, "net_spin_moment_mu_B": 0, "new_bonds_angstrom": {"Si172–C281": 2.01, "O233–C281": 1.12}, "broken_bonds_angstrom": {"Si172–O233": 3.12, "Si198–O233": 3.24}}]}}, {"charge": "+1", "formation_energy_eV": {"HSE06": 3.21, "HISS": 3.17, "r²SCAN": 3.54}, "in_HSE06": {"net_spin_moment_mu_B": 1, "atoms": [{"atom": "C281", "bonds_angstrom": {"O233": 1.164, "Si198": 2.035, "Si172": 2.179}, "bond_angles_degrees": [118.3, 118.9, 122.7], "iao_charge": 0.01}, {"atom": "O233", "bonds_angstrom": {"C281": 1.164}, "iao_charge": -0.14, "iao_charge_in_the_clean_stack": -0.89}, {"atom": "Si172", "bonds_angstrom": {"C151": 1.85, "C165": 1.868, "C156": 1.869, "C281": 2.179}, "bond_angles_degrees": [99.5, 106.3, 109.0, 112.4, 113.1, 115.1], "iao_charge": 1.03, "iao_charge_in_the_clean_stack": 1.27}, {"atom": "Si198", "bonds_angstrom": {"O243": 1.578, "O223": 1.581, "O265": 1.604, "C281": 2.035}, "bond_angles_degrees": [101.8, 105.1, 109.2, 110.6, 111.9, 117.9], "iao_charge": 1.7, "iao_charge_in_the_clean_stack": 1.81}], "new_bonds_angstrom": {"Si172–C281": 2.18, "Si198–C281": 2.03, "O233–C281": 1.16}, "broken_bonds_angstrom": {"Si172–O233": 2.93, "Si198–O233": 2.84}, "largest_move_of_a_host_atom_angstrom": {"within 5 Å": 1.52, "beyond": 0.1}, "hirshfeld_spins": {"O233": 0.35, "C281": 0.2, "Si172": 0.12, "Si198": 0.1}, "hyperfine_couplings_MHz": [{"atom": "Si198", "isotope": "Si-29", "isotropic": -171.7, "principal_values": [-202.4, -156.4, -156.3]}, {"atom": "O233", "isotope": "O-17", "isotropic": -28.9, "principal_values": [-161.3, 32.9, 41.6]}, {"atom": "C281", "isotope": "C-13", "isotropic": -60.8, "principal_values": [-88.2, -78.6, -15.7]}, {"atom": "Si172", "isotope": "Si-29", "isotropic": -21.9, "principal_values": [-63.0, -1.5, -1.3]}], "localised_orbitals": [{"eV": 0.57, "spin": "down", "filling": 0.0, "share_on_the_near_atoms": 0.91, "largest_shares": {"O233": 0.3, "C281": 0.22, "Si172": 0.13, "Si198": 0.09}}, {"eV": 2.43, "spin": "up", "filling": 0.0, "share_on_the_near_atoms": 0.93, "largest_shares": {"C281": 0.48, "O233": 0.24}}, {"eV": 2.62, "spin": "down", "filling": 0.0, "share_on_the_near_atoms": 0.91, "largest_shares": {"C281": 0.46, "O233": 0.24}}], "included_correction_for_periodic_images_eV": 0.13, "near_atoms_angstrom": {"C281": [-0.03, 0.06, 0.05], "O233": [-0.82, -0.49, 0.71], "Si198": [1.36, 1.33, 0.84], "Si172": [-0.05, -0.24, -2.1], "O223": [2.19, 1.73, -0.44], "O261": [-0.92, 2.65, -0.47], "O243": [2.09, 0.5, 1.96], "C151": [0.38, 1.47, -2.66], "O265": [0.68, 2.62, 1.5], "O264": [0.97, -2.96, -0.31], "C165": [-1.79, -0.75, -2.55], "C156": [1.28, -1.48, -2.56], "H183": [-2.21, -2.51, -0.5], "O221": [-3.45, 0.47, -0.35], "O259": [1.05, -2.32, 2.42], "Si167": [2.13, 1.92, -2.08], "Si166": [-0.97, 2.69, -2.11]}}, "change of HSE06's formation energy in a cell of twice the area, eV": 0.01, "higher_forms_without_the_electronic_search": {"r²SCAN": [{"eV_higher": 0.22, "net_spin_moment_mu_B": 1, "new_bonds_angstrom": {"Si180–C281": 2.13, "Si203–C281": 2.0, "O221–C281": 1.17}, "broken_bonds_angstrom": {"Si180–O221": 2.93, "Si203–O221": 2.8}}, {"eV_higher": 0.29, "net_spin_moment_mu_B": 1, "new_bonds_angstrom": {"Si172–C281": 1.93, "O233–C281": 1.21}, "broken_bonds_angstrom": {"Si172–O233": 2.96}}, {"eV_higher": 0.38, "net_spin_moment_mu_B": 1, "new_bonds_angstrom": {"Si198–C281": 1.91, "O233–C281": 1.21}, "broken_bonds_angstrom": {"Si198–O233": 2.88}}]}}, {"charge": "0", "formation_energy_eV": {"HSE06": 3.57, "HISS": 3.76, "r²SCAN": 3.6}, "in_HSE06": {"net_spin_moment_mu_B": 0, "atoms": [{"atom": "C281", "bonds_angstrom": {"O233": 1.209, "Si198": 1.945, "Si172": 1.988}, "bond_angles_degrees": [119.8, 119.8, 120.4], "iao_charge": -0.12}, {"atom": "Si172", "bonds_angstrom": {"C151": 1.888, "C165": 1.907, "C156": 1.914, "C281": 1.988}, "bond_angles_degrees": [104.2, 108.7, 109.8, 111.0, 111.2, 111.7], "iao_charge": 0.95, "iao_charge_in_the_clean_stack": 1.27}, {"atom": "O233", "bonds_angstrom": {"C281": 1.209}, "iao_charge": -0.36, "iao_charge_in_the_clean_stack": -0.89}, {"atom": "Si198", "bonds_angstrom": {"O243": 1.603, "O223": 1.612, "O265": 1.632, "C281": 1.945}, "bond_angles_degrees": [104.7, 105.2, 106.0, 110.4, 113.7, 117.0], "iao_charge": 1.62, "iao_charge_in_the_clean_stack": 1.81}], "new_bonds_angstrom": {"Si172–C281": 1.99, "Si198–C281": 1.95, "O233–C281": 1.21}, "broken_bonds_angstrom": {"Si172–O233": 2.8, "Si198–O233": 2.75}, "largest_move_of_a_host_atom_angstrom": {"within 5 Å": 1.53, "beyond": 0.11}, "localised_orbitals": [{"eV": 0.25, "spin": "both", "filling": 1.0, "share_on_the_near_atoms": 0.91, "largest_shares": {"O233": 0.38, "C281": 0.2, "Si172": 0.1, "Si198": 0.09}}], "included_correction_for_periodic_images_eV": 0.0, "near_atoms_angstrom": {"C281": [0.0, 0.0, 0.0], "O233": [-0.76, -0.62, 0.71], "Si198": [1.27, 1.24, 0.79], "Si172": [-0.05, -0.24, -1.97], "O223": [2.19, 1.75, -0.44], "O261": [-0.97, 2.69, -0.47], "O243": [2.1, 0.52, 1.96], "O265": [0.66, 2.59, 1.48], "C151": [0.37, 1.47, -2.66], "O264": [1.01, -2.98, -0.32], "C165": [-1.8, -0.76, -2.55], "C156": [1.27, -1.48, -2.57], "H183": [-2.24, -2.55, -0.5], "O221": [-3.46, 0.47, -0.35], "Si167": [2.11, 1.91, -2.06], "O259": [1.08, -2.33, 2.43], "Si166": [-0.97, 2.68, -2.1]}}, "change of HSE06's formation energy in a cell of twice the area, eV": 0.0, "higher_forms_without_the_electronic_search": {"r²SCAN": [{"eV_higher": 0.25, "net_spin_moment_mu_B": 0, "new_bonds_angstrom": {"Si180–C281": 1.97, "Si203–C281": 1.92, "O221–C281": 1.22}, "broken_bonds_angstrom": {"Si180–O221": 2.82, "Si203–O221": 2.74}}, {"eV_higher": 1.42, "net_spin_moment_mu_B": 0, "new_bonds_angstrom": {"Si172–C281": 1.92, "O233–C281": 1.29}, "broken_bonds_angstrom": {"Si172–O233": 2.85}}, {"eV_higher": 1.64, "net_spin_moment_mu_B": 0, "new_bonds_angstrom": {"Si198–C281": 1.9, "O233–C281": 1.3}, "broken_bonds_angstrom": {"Si198–O233": 2.77}}]}}, {"charge": "−1", "formation_energy_eV": {"HSE06": 6.55, "HISS": 6.99, "r²SCAN": 6.05}, "in_HSE06": {"net_spin_moment_mu_B": 1, "atoms": [{"atom": "C281", "bonds_angstrom": {"O233": 1.336, "Si198": 1.881, "Si172": 1.914}, "bond_angles_degrees": [108.7, 121.8, 127.8], "iao_charge": -0.39}, {"atom": "Si172", "bonds_angstrom": {"C281": 1.914, "C156": 1.914, "C151": 1.92, "C165": 1.942}, "bond_angles_degrees": [105.6, 106.5, 106.8, 107.7, 109.2, 120.5], "iao_charge": 0.99, "iao_charge_in_the_clean_stack": 1.27}, {"atom": "O233", "bonds_angstrom": {"C281": 1.336, "Si217": 1.762}, "bond_angles_degrees": [143.9], "iao_charge": -0.55, "iao_charge_in_the_clean_stack": -0.89}, {"atom": "Si198", "bonds_angstrom": {"O243": 1.613, "O223": 1.63, "O265": 1.645, "C281": 1.881}, "bond_angles_degrees": [101.6, 102.4, 105.1, 106.1, 115.0, 127.2], "iao_charge": 1.63, "iao_charge_in_the_clean_stack": 1.81}], "new_bonds_angstrom": {"Si172–C281": 1.91, "Si198–C281": 1.88, "Si217–O233": 1.76, "O233–C281": 1.34}, "broken_bonds_angstrom": {"Si172–O233": 2.93, "Si198–O233": 2.63}, "largest_move_of_a_host_atom_angstrom": {"within 5 Å": 1.72, "beyond": 0.46}, "hirshfeld_spins": {"C281": 0.51, "O233": 0.18}, "hyperfine_couplings_MHz": [{"atom": "C281", "isotope": "C-13", "isotropic": 62.8, "principal_values": [3.6, 5.5, 179.2]}, {"atom": "O233", "isotope": "O-17", "isotropic": -32.9, "principal_values": [-91.7, -4.5, -2.6]}, {"atom": "Si217", "isotope": "Si-29", "isotropic": -44.7, "principal_values": [-51.3, -41.4, -41.4]}, {"atom": "Si198", "isotope": "Si-29", "isotropic": 40.9, "principal_values": [34.4, 42.6, 45.5]}], "localised_orbitals": [{"eV": 1.33, "spin": "up", "filling": 1.0, "share_on_the_near_atoms": 0.94, "largest_shares": {"C281": 0.51, "O233": 0.21}}], "included_correction_for_periodic_images_eV": 0.14, "near_atoms_angstrom": {"C281": [0.39, -0.23, -0.01], "O233": [0.36, -1.24, 0.87], "Si172": [0.03, -0.31, -1.89], "Si198": [1.3, 1.22, 0.77], "O223": [2.26, 1.83, -0.4], "O243": [2.08, 0.6, 2.04], "C151": [0.4, 1.45, -2.58], "O265": [0.63, 2.57, 1.42], "O261": [-1.03, 2.89, -0.45], "C165": [-1.74, -0.77, -2.54], "Si217": [0.89, -2.9, 1.16], "C156": [1.32, -1.51, -2.65], "O264": [1.07, -3.1, -0.51], "H183": [-2.18, -2.57, -0.53], "O221": [-3.42, 0.46, -0.34], "Si167": [2.16, 1.91, -2.02], "Si166": [-0.95, 2.69, -2.06], "O259": [1.04, -2.51, 2.82]}}, "change of HSE06's formation energy in a cell of twice the area, eV": 0.05, "higher_forms_without_the_electronic_search": {"r²SCAN": [{"eV_higher": 0.32, "net_spin_moment_mu_B": 1, "new_bonds_angstrom": {"Si172–C281": 1.88, "Si198–C281": 1.86, "O233–C281": 1.29}, "broken_bonds_angstrom": {"Si172–O233": 2.76, "Si198–O233": 2.73}}, {"eV_higher": 0.56, "net_spin_moment_mu_B": 1, "new_bonds_angstrom": {"Si180–C281": 1.91, "Si203–C281": 1.87, "O221–C281": 1.25}, "broken_bonds_angstrom": {"Si180–O221": 2.81, "Si203–O221": 2.68}}, {"eV_higher": 1.27, "net_spin_moment_mu_B": 1, "new_bonds_angstrom": {"Si172–C281": 1.82, "Si180–C281": 2.2, "O233–C281": 1.38}, "broken_bonds_angstrom": {"Si172–O233": 2.88}}, {"eV_higher": 1.44, "net_spin_moment_mu_B": 1, "new_bonds_angstrom": {"Si172–C281": 1.8, "O233–C281": 1.37}, "broken_bonds_angstrom": {"Si172–O233": 2.85}}]}}, {"charge": "−2", "formation_energy_eV": {"HSE06": 9.96, "HISS": 10.93, "r²SCAN": 8.99}, "in_HSE06": {"net_spin_moment_mu_B": 0, "atoms": [{"atom": "C281", "bonds_angstrom": {"O233": 1.413, "Si172": 1.813, "Si198": 1.813}, "bond_angles_degrees": [106.9, 123.8, 129.0], "iao_charge": -0.68}, {"atom": "Si172", "bonds_angstrom": {"C281": 1.813, "C156": 1.933, "C151": 1.935, "C165": 2.004}, "bond_angles_degrees": [102.8, 105.1, 107.4, 107.4, 107.5, 125.6], "iao_charge": 0.97, "iao_charge_in_the_clean_stack": 1.27}, {"atom": "O233", "bonds_angstrom": {"C281": 1.413, "Si217": 1.675}, "bond_angles_degrees": [141.8], "iao_charge": -0.64, "iao_charge_in_the_clean_stack": -0.89}, {"atom": "Si198", "bonds_angstrom": {"O243": 1.632, "O223": 1.649, "O265": 1.673, "C281": 1.813}, "bond_angles_degrees": [98.3, 98.4, 107.0, 109.4, 113.7, 129.9], "iao_charge": 1.59, "iao_charge_in_the_clean_stack": 1.81}], "new_bonds_angstrom": {"Si172–C281": 1.81, "Si198–C281": 1.81, "Si217–O233": 1.67, "O233–C281": 1.41}, "broken_bonds_angstrom": {"Si172–O233": 2.92, "Si198–O233": 2.6}, "largest_move_of_a_host_atom_angstrom": {"within 5 Å": 1.77, "beyond": 0.48}, "localised_orbitals": [{"eV": 2.97, "spin": "both", "filling": 1.0, "share_on_the_near_atoms": 0.9, "largest_shares": {"C281": 0.46, "O233": 0.14, "Si172": 0.07}}], "included_correction_for_periodic_images_eV": 0.55, "near_atoms_angstrom": {"C281": [0.52, -0.23, -0.06], "O233": [0.48, -1.25, 0.91], "Si172": [0.08, -0.3, -1.82], "Si198": [1.31, 1.21, 0.72], "C151": [0.4, 1.45, -2.57], "O265": [0.62, 2.57, 1.41], "O243": [2.11, 0.66, 2.03], "O223": [2.28, 1.97, -0.38], "O261": [-1.07, 2.94, -0.45], "C165": [-1.73, -0.77, -2.54], "Si217": [0.91, -2.85, 1.16], "C156": [1.3, -1.53, -2.67], "O264": [1.02, -3.16, -0.52], "H183": [-2.18, -2.58, -0.54], "O221": [-3.41, 0.46, -0.34], "Si167": [2.15, 1.91, -2.0], "Si166": [-0.94, 2.69, -2.05], "O259": [1.05, -2.56, 2.88]}}, "change of HSE06's formation energy in a cell of twice the area, eV": 0.08, "higher_forms_without_the_electronic_search": {"r²SCAN": [{"eV_higher": 0.61, "net_spin_moment_mu_B": 0, "new_bonds_angstrom": {"Si172–C281": 1.89, "Si198–C281": 1.88, "O233–C281": 1.27}, "broken_bonds_angstrom": {"Si172–O233": 2.78, "Si198–O233": 2.72}}, {"eV_higher": 1.49, "net_spin_moment_mu_B": 0, "new_bonds_angstrom": {"Si172–C281": 1.79, "Si180–C281": 1.87, "O233–C281": 1.42}, "broken_bonds_angstrom": {"C164–Si180": 2.75, "Si172–O233": 2.88}}]}}], "to_add_to_HSE06's_formation_energies_eV": {"with C from 4H-SiC that is in equilibrium with the element Si": 0.55}, "agreement_of_the_functionals": {"formation_energies_of_one_sign": "5 of 5"}, "run_times": ["r²SCAN relaxation in our DFT code, 40 runs (280 to 281 atoms): 40 to 1,216 s each on 16 vCPUs (AMD EPYC, Intel Xeon, Intel Xeon 6975P-C).", "search of the defect's forms with the learned potential PET-MAD, 2 runs (281 atoms): 438 to 676 s each on 16 vCPUs (Intel Xeon).", "r²SCAN single point with a search for lower states in our DFT code, 10 runs (280 to 281 atoms): 90 to 588 s each on 16 vCPUs (AMD EPYC, Intel Xeon).", "r²SCAN rough single points on the proposed forms in our DFT code, 3 runs (281 atoms): 38 to 104 s each on 16 vCPUs (AMD EPYC).", "relaxations with a learned potential, and not DFT, 10 runs (281 atoms): 8 to 18 s each on one shared H100.", "HSE06 relaxation in our DFT code, 6 runs (280 to 281 atoms): 187 to 1,113 s each on 16 vCPUs (AMD EPYC, Intel Xeon).", "HSE06 single point with a search for lower states in our DFT code (280 atoms): 31 s on one H200.", "HSE06 single point with a search for lower states in our DFT code, 11 runs (281 atoms): 436 to 1,713 s each on 32 vCPUs (AMD EPYC, Intel Xeon).", "HISS single point with a search for lower states in our DFT code, 5 runs (281 atoms): 523 to 1,731 s each on 32 vCPUs (AMD EPYC, Intel Xeon).", "HISS single point with a search for lower states in our DFT code (280 atoms): 70 s on one H200.", "TASK single point with a search for lower states in our DFT code, 6 runs (280 to 281 atoms): 89 to 469 s each on 16 vCPUs (AMD EPYC, Intel Xeon).", "HSE06 relaxation in our DFT code (560 atoms): 70 s on one H200.", "HSE06 relaxation in our DFT code, 5 runs (561 atoms): 38 to 97 s each on one H100."]}